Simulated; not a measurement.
{"formula": "GdCuOS", "space_group": "P4/nmm", "property": "Mössbauer parameters", "of": {"nucleus": "155Gd"}, "method": {"name": "r²SCAN", "program": "dft", "known_error": "In our tests its isomer shifts missed 17 measured ones by 0.02 mm/s on average, of a range of 0.7."}, "notes": ["The parameters are for atoms at rest. Velocities are for the γ ray of 86.5 keV. The coupling is eQVzz, for the ground level's tabulated quadrupole moment Q of +1270 mb (Stone, IAEA, INDC(NDS)-0833, 2021).", "The isomer shift is against a source in SmPd₃, from the density at the nucleus by a straight line that is fitted to the measured shifts of 17 sites. Thirteen of those sites are in closely related silicides, and none is in an oxide. In our tests on three metals, Vzz was 0.4 to 1.6 times the measured one.", "Spin–orbit coupling is left out, which can move the gradients at and beside Gd. In our tests it moved some heavy elements' by next to nothing, and Bi's in Bi₂Se₃ by over half.", "The gradients are those of the magnetic state, whose order, uneven filling of the orbitals or slight distortion can give a site a gradient or an asymmetry that the structure's symmetry forbids.", "The remaining notes are on the crystal's structure and ground state.", "The gap in r²SCAN is typically 20 to 30% too narrow, by our tests.", "r²SCAN can choose the wrong magnetic order, or give one to a crystal that really has none."], "values": {"sites": {"Gd": {"isomer_shift_mm_per_s": 0.51, "quadrupole_coupling_mm_per_s": 5.24, "Vzz_1e21_V_per_m2": 11.9, "asymmetry": 0, "Vzz_axis": "along c"}}}, "structure": {"origin_choice": 2, "cell": {"a": 3.843, "c": 8.378}, "sites": [["Gd", "2c", 0.25, 0.25, 0.3589], ["Cu", "2a", 0.75, 0.25, 0], ["O", "2b", 0.75, 0.25, 0.5], ["S", "2c", 0.25, 0.25, 0.8294]], "relaxed_in": "r²SCAN", "starting_structure": "a calculated one from the Open Quantum Materials Database"}, "ground_state": {"method": "r²SCAN", "program": "dft", "energy_above_hull_meV_per_atom": 17, "magnetic_order": "antiferromagnetic"}, "notes_on_the_results": {"notes": ["No hyperfine field is given, since in our tests at Eu and Gd its contact part was 3 to 8 times the whole measured field."]}, "run_times": {"this_property": ["r²SCAN single point with electric field gradients (8 atoms, 294 k-points, spin-polarised): 96 s on 4 vCPUs (Intel Xeon)."]}}